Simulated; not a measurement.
{"formula": "Na4B2O5", "space_group": "C2/c", "property": "dielectric response", "method": {"name": "r²SCAN perturbation theory, at 0 K", "program": "dft", "known_error": "In our tests against measurements, in r²SCAN, electronic permittivities of main-group and closed-shell compounds were typically 4% too high (65 crystals), and static ones under 20 were 4% off (85, mostly measured at room temperature)."}, "notes": ["The indices and the reflectance, at normal incidence, hold well below the gap and above the vibrations, and the polarisability is by Clausius and Mossotti's relation. A single permittivity is a mean over directions, and the single index and the reflectance follow from the mean electronic permittivity. The principal indices are listed lowest first, and the birefringence is their spread.", "Tensors have x along a and y in the plane of a and b, and a Born tensor is that of the atom at its site's listed position, with a row for each direction of the field. An element's sites are numbered in the structure's order.", "The listed frequencies are harmonic, at Γ and transverse, with each degenerate set given once. Stability away from Γ wasn't calculated.", "The remaining notes are on the crystal's structure and ground state.", "The gap in r²SCAN is typically 20 to 30% too narrow, by our tests."], "values": {"static_permittivity": 6.1, "electronic_permittivity": 2.35, "ionic_permittivity": 3.75, "refractive_index": 1.53, "principal_refractive_indices": [1.509, 1.53, 1.562], "birefringence": 0.053, "reflectance_below_the_gap": 0.044, "electronic_polarisability_Å3_per_formula_unit": 9.12, "static_permittivity_tensor": [[6.31, 0, 0.67], [0, 5.04, 0], [0.67, 0, 6.95]], "electronic_permittivity_tensor": [[2.44, 0, -0.02], [0, 2.34, 0], [-0.02, 0, 2.28]], "born_charges_e": [{"site": "Na1", "mean": 1.07, "tensor": [[1.06, -0.05, 0.03], [-0.05, 1.12, -0.03], [0.01, -0.07, 1.02]]}, {"site": "Na2", "mean": 1.02, "tensor": [[1.0, -0.11, 0], [-0.08, 0.98, -0.04], [0, -0.02, 1.09]]}, {"site": "B", "mean": 1.81, "tensor": [[2.57, 0, -0.1], [0.13, 1.73, 0.77], [-0.13, 0.89, 1.13]]}, {"site": "O1", "mean": -1.58, "tensor": [[-2.33, 0, 0.53], [0, -1.34, 0], [0.63, 0, -1.07]]}, {"site": "O2", "mean": -1.55, "tensor": [[-1.38, -0.05, -0.04], [-0.09, -1.81, -0.43], [-0.02, -0.5, -1.45]]}, {"site": "O3", "mean": -1.56, "tensor": [[-2.08, -0.31, -0.15], [-0.31, -1.35, -0.13], [-0.18, -0.17, -1.24]]}], "infrared_active_frequencies_cm-1": [125, 137, 148, 160, 164, 194, 206, 210, 212, 222, 229, 231, 253, 256, 267, 270, 282, 313, 453, 517, 603, 610, 735, 762, 827, 961, 1094, 1232, 1368, 1387], "permittivity_that_each_adds": [0.0, 0.01, 0.7, 0.01, 0.41, 0.13, 0.02, 0.03, 0.06, 0.01, 0.73, 0.18, 0.06, 0.08, 0.01, 0.38, 0.47, 0.0, 0.0, 0.01, 0.01, 0.04, 0.03, 0.01, 0.01, 0.0, 0.17, 0.03, 0.08, 0.06], "other_optical_frequencies_cm-1": [84, 104, 123, 155, 156, 166, 175, 188, 192, 207, 209, 217, 225, 235, 239, 249, 256, 263, 271, 278, 288, 455, 505, 604, 627, 753, 758, 834, 965, 1097, 1257, 1356, 1378], "highest_polar_longitudinal_frequency_cm-1": 1447}, "structure": {"cell": {"a": 10.605, "b": 7.965, "c": 6.213, "beta": 110.46}, "sites": [["Na", "8f", 0.133, 0.0368, 0.4226], ["Na", "8f", 0.1417, 0.3267, 0.7734], ["B", "8f", 0.0914, 0.3377, 0.1669], ["O", "4e", 0, 0.4279, 0.25], ["O", "8f", 0.0452, 0.197, 0.0397], ["O", "8f", 0.2167, 0.4021, 0.2152]], "relaxed_in": "r²SCAN", "starting_structure": "a measured one from the Crystallography Open Database"}, "ground_state": {"method": "r²SCAN", "program": "dft", "energy_above_hull_meV_per_atom": 0, "magnetic_order": "none"}, "notes_on_the_results": {"notes": ["Of the 3.75 that the ions add to the mean permittivity, 0.73 comes from the vibration at 229 cm⁻¹ (kinetic energy 49% Na and 44% O), 0.70 from that at 148 cm⁻¹ (57% O and 40% Na) and 0.47 from that at 282 cm⁻¹ (64% Na and 32% O). The polar vibrations' mean frequency, weighted by what each adds and taken over inverse squares, is 209 cm⁻¹.", "The lowest optical vibration's kinetic energy is 50% O and 47% Na, and the highest one's 74% B and 25% O.", "The structure's symmetry forbids piezoelectricity."]}, "run_times": {"this_property": ["r²SCAN DFPT Γ-point phonons, permittivity and Born charges with their ground state (22 atoms, 36 k-points, further k-points of its own for the field's response): 34 s on 16 vCPUs (AMD EPYC)."]}}